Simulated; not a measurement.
{"title": "A matched pair for the selective deposition of HfO₂: Hf(NMe₂)₄, with SiMe₃(NMe₂) as the inhibitor, on W(110) and on H-terminated SiC", "precursor": "Hf(NMe₂)₄ [tetrakis(dimethylamido)hafnium]", "inhibitor": "SiMe₃(NMe₂) [(dimethylamino)trimethylsilane]", "co-reactant": "H₂O [water]", "series": ["Selective deposition: Hf(NMe₂)₄ [tetrakis(dimethylamido)hafnium], after SiMe₃(NMe₂) [(dimethylamino)trimethylsilane], on two surfaces. The first is bare W(110), and the second is each member in turn"], "method": "Plane-wave PAW DFT, on periodic slabs. Learned potentials quenched any glass and proposed the poses and paths, and r²SCAN+rVV10 refined the lowest, so it gives the structures, bond lengths and charges. The other functionals' energies are single points on those structures, with hybrids only where the slab has a gap. A lower pose or path may exist, and only a few sorts of first reaction were searched. On a layer those were up to three sorts at what is left of the surface, and one attack on the inhibitor.", "known_errors": "Such calculations failed our test of whether they predict a measured selectivity. A kinetic rule, which we fixed beforehand, turned their energies into a call of growth on one surface, on the other, or with no selectivity. It was right for 22 of 50 published cases (44%), where always saying “no selectivity” is right for 25. Of the 25 selective cases it got 6 and had 3 backwards, and it called 9 of the other 25 selective. Where all the functionals agreed it was right for 19 of 38. On 24 further cases it got 11, as does that same guess. This tests the slabs, the energies and that rule together, and says nothing of any one energy's accuracy. The simpler comparisons of rates that are given here weren't tested themselves, and neither they nor the methods' agreement should be read as a forecast of whether or where a film grows. Each surface is one small, ideal patch, which is taken to stay as it is. A rate is that of the most reactive site that was found, however scarce, so a face with few such sites can seem as reactive as one with many. Steps, grain boundaries, dirt, later reactions, the precursor's decomposition in the gas and the growth of nuclei are left out, so a ratio of first steps' rates isn't a film's selectivity. This method's transition states missed our check against measurements: r²SCAN+rVV10 put 18 of 19, mostly of small molecules on silicon and metals, lower against the gas than experiments do, and was off by 0.38 eV on average (76% of their mean size, or 3.7 decades in a rate at 250 °C), and rev-vdW-DF2 by 0.30 eV (59%). A second check judged r²SCAN+rVV10's mean errors by pass marks that we fixed beforehand. Its measurements are mostly of small molecules, and its desorptions mostly of weakly bound ones, near 200 K. The 55 free-energy barriers to desorption from metals were 22% off, mostly too high, which passes, but is no better than guessing one value for all (rev-vdW-DF2 was 30% off, mostly too low, and misses). Without Au and Ag r²SCAN+rVV10's error is 32%, which would miss. The 31 on bare oxides and graphite were 18% off, which passes (rev-vdW-DF2 was 29% off, and misses). The 20 prefactors of desorption were 1.5 decades off, mostly too high, which only just passes, but is no better than guessing one value for all. The 16 free-energy barriers to a first reaction on metals were 26% off, mostly too low, which misses (rev-vdW-DF2 was 26% off, mostly too low, and misses). The 14 free-energy barriers to a layer's decomposition on metals were 51% off, mostly too high, which misses, and is no better than guessing one value for all (rev-vdW-DF2 was 50% off, and misses). The worst was four times too high, in a perfect layer that left its fragments no free site, and 3 more layers gave no value. The 10 chances that a precursor reacts at a collision were 4.2 decades off, too high in 8, which misses, and is no better than guessing one value for all (rev-vdW-DF2 was 4.0 decades off, too high in 8, and misses). About half of those references are our estimates from the dose that saturates a face, whereas the calculation is for its best site. The 12 chances that H₂ or CH₄ reacts at a collision with a metal were 1.6 decades off, too high in 12, which passes (rev-vdW-DF2 was 1.0 decades off, too high in 10, and passes). The 43 full layers' densities were 27% off, which misses. On metals the outcome was right for 42 of 43 molecules that react on heating, and 18 of 27 that leave whole, which misses. Another 5 of its slowest cases hadn't ended. No rate was checked for a precursor of Mo, Ru or Hf, on a native oxide, or for any precursor on a layer.", "definitions": "Energies are electronic ones, in eV, with no zero-point term. A binding energy, a top and a reaction energy count from the surface and the molecule apart, and are negative where they lie lower. A reaction's top is its highest saddle, or what stands in for one, and its products may lie higher still. Its barrier is that top above the whole molecule's bound state, as it's given. No barrier was searched between that state and the gas or a path's start, so the desorption barrier is taken as the binding's size. A reaction's values are those of the site where its path was followed, and its product may lie lower at another. A table of the fastest reaction's rates takes each method's own fastest at each temperature. But on a layer each reaction's way in from the gas was followed too, and gives the top where it's the harder step. A layer's loss counts from the intact layer, with any co-reactant apart. It's that of one of the better-held molecules, so a weaker one may go sooner, and the last ones later. A method that has no value for it is given r²SCAN+rVV10's in the fates. Those and the uptakes are a freshly dosed layer's, before any co-reactant. A star marks what is bound to the surface, and ·H a molecule or ligand that has taken up a hydrogen.", "rates": {"about": "Rates are by transition-state theory, from each named method's energies on r²SCAN+rVV10's structures, with a value for each temperature. The spread is the range of the methods' logarithms. rev-vdW-DF2 and optB88-vdW are close kin, so their agreement shows little. Gases are ideal, with their translation, rigid rotation, symmetry number and spin. Calculated vibrations are r²SCAN+rVV10's harmonic ones, of the whole molecule and of the surface's light atoms that it engages. A small imaginary one counts as real, and any under 50 cm⁻¹ is raised to that. Estimated vibrations come from a rule of ours, which turns a gas's rigid motions into soft vibrations and is fitted to calculated ones, so their prefactors are only typical ones. On 919 calculated states, most of them outside that fit, it misses the free energy's thermal part by 12% on average (about 13-fold in a rate at 280 °C), and by far more with bulky ligands, so it's shifted to match a like calculated state where there is one. For a bulky precursor that is bonded or reacting on an insulator's layer, that shift instead comes from fits of ours to how tightly its structure is held, made on about 4,000 calculated states. With each face left out in turn, they miss those states' thermal part by 5% on average (about threefold in a rate at 250 °C). They're less sure in the most crowded states, and at a top that is no saddle. On a conductor's layer the same fits are used, and are less sure, since they were made on insulators. They're corrected there by half of their mean miss on the clean face, for that precursor or else for others. Every site is taken to cover 0.2 nm², to match the calculated one, to ignore its neighbours and to trap each molecule that strikes it while it's empty. Desorption follows from that by detailed balance. “At once” marks a constant over kT/h, about 10¹³ s⁻¹, where this theory fails and no spread is given. A reaction's rate is how fast an unreacted site is converted for good, if that were its only reaction. A product can fall back until its by-product leaves, or until a further step uses it up, which is assumed to take a second. Only the time that a site spends unreacted is counted, so a rate can exceed that step's. A layer's group that leaves as a molecule counts as lost only once it's in the gas. An H atom that splits off an arriving molecule on a metal is assumed not to return. The rate includes the wait for a molecule, so it can't exceed the collisions, and methods that all reach that limit may still differ on the barrier. Tunnelling, other conformers and a weakly bound molecule's free gliding are left out, so the spread isn't the whole error. These are single steps on an ideal face, and not rates of growth.", "celsius": [150, 250, 350], "pressures_Pa": {"precursor": 10, "inhibitor": 100, "co-reactant": 100}}, "surfaces": {"W(110)": {"is": "bare W(110)", "work_function_eV": {"r²SCAN+rVV10": 4.99}}, "H-terminated SiC": {"is": "4H-SiC(0001), with one H on each top Si atom", "note": "It ends on a hexagonally stacked bilayer, which is one of this polytype's two sorts of terrace.", "slab's_band_edges_from_the_vacuum_eV": {"r²SCAN+rVV10": {"highest_filled": -6.14, "lowest_empty": -3.3}, "HSE06-D3(BJ)": {"highest_filled": -6.51, "lowest_empty": -3.08}}}}, "precursor_on_the_clean_surfaces": {"W(110)": {"cell": "1.13 nm², 64 atoms before the gas, 3×3 k-points and 510 eV", "whole_molecule": {"held_by": "3 bonds between its Hf and the face's W and 3 bonds between its N and the face's W", "shortest_distances_Å": {"its Hf to the face's W": 2.97, "its N to the face's W": 2.3}, "its_most_stretched_bond": "Hf–N, by 7%", "bader_charge_of_the_bound_molecule_e": -0.37, "binding_energy_eV": {"r²SCAN+rVV10": -4.02, "rev-vdW-DF2": -3.41, "optB88-vdW": -3.36, "spread": "0.66 eV (16%)"}, "vibrations": "calculated", "desorption": {"log10_prefactor_per_second_at_250_C": 23.8, "log10_rate_constant_per_second": {"r²SCAN+rVV10": [-23.7, -14.6, -8.5], "rev-vdW-DF2": [-16.6, -3.6], "optB88-vdW": [-15.9, -8.3, -3.2]}}}, "fastest_reaction_by_r²SCAN+rVV10_at_250_C": {"equation": "Hf(NMe₂)₄ → C₈H₂₃HfN₄* + H*, by C–H scission", "sort": "scission of one of its C–H bonds", "lengths_at_its_top_Å": {"C–H, parting": 1.48}, "bader_charge_of_the_gas's_atoms_at_its_end_e": -1.24, "vibrations": "calculated", "log10_prefactor_per_second_at_250_C": 13.2}, "other_reactions": [{"equation": "Hf(NMe₂)₄ → Hf(NMe₂)₃* + NMe₂*", "doubts": ["Some of these results are doubtful; see the notes after them."], "notes_on_the_results": {"doubts": ["At 250 °C its product mostly falls back.", "One of its bonds parts where no saddle was located, so its saddle is that of another stage."]}}]}, "H-terminated SiC": {"cell": "0.98 nm², 120 atoms before the gas, 1×1 k-points and 510 eV", "whole_molecule": {"held_by": "no bond or hydrogen bond, going by distances", "shortest_distances_Å": {"its H to the face's H": 2.32}, "bader_charge_of_the_bound_molecule_e": -0.01, "binding_energy_eV": {"r²SCAN+rVV10": -0.59, "rev-vdW-DF2": -0.56, "optB88-vdW": -0.83, "HSE06-D3(BJ)": -0.8, "ωB97M-V": -0.74, "spread": "0.27 eV (46%)"}, "vibrations": "calculated", "desorption": {"log10_rate_constant_per_second": {"r²SCAN+rVV10": ["at once", "at once", "at once"], "rev-vdW-DF2": ["at once", "at once", "at once"], "optB88-vdW": [12.1, "at once"], "HSE06-D3(BJ)": [10.8, 12.4, "at once"], "ωB97M-V": [11.4, 12.9, "at once"]}}}, "fastest_reaction_by_r²SCAN+rVV10_at_250_C": {"equation": "Si–H* + Hf(NMe₂)₄ → Si–Hf(NMe₂)₃* + HNMe₂", "doubts": ["Some of these results are doubtful; see the notes after them."], "sort": "exchange of its NMe₂ with the face's Si–H", "lengths_at_its_top_Å": {"Si–H, parting": 3.18, "H–N, forming": 1.03, "Hf–Si, forming": 3.37}, "reaction_energy_with_the_by_product_in_the_gas_eV": {"r²SCAN+rVV10": 0.38, "rev-vdW-DF2": 0.35, "optB88-vdW": 0.19, "HSE06-D3(BJ)": -0.05, "ωB97M-V": 0.16, "spread": "0.43 eV (113%)"}, "vibrations": "calculated and estimated", "log10_prefactor_per_second_at_250_C": 9.9, "notes_on_the_results": {"doubts": ["A constrained structure stands in for its transition state, so its rate is rough."]}}, "other_reactions": [{"equation": "Si–H* + Hf(NMe₂)₄ → Si–NMe₂* + HfH(NMe₂)₃", "r²SCAN+rVV10": {"reaction_energy_with_the_by_product_in_the_gas_eV": 0.81}}]}}, "inhibitor_on_the_clean_surfaces": {"W(110)": {"cell": "1.13 nm², 64 atoms before the gas, 3×3 k-points and 510 eV", "whole_molecule": {"held_by": "1 bond between its N and the face's W", "shortest_distances_Å": {"its N to the face's W": 2.41}, "its_most_stretched_bond": "Si–N, by 6%", "bader_charge_of_the_bound_molecule_e": -0.08, "binding_energy_eV": {"r²SCAN+rVV10": -1.38, "rev-vdW-DF2": -1.11, "optB88-vdW": -1.14, "spread": "0.27 eV (20%)"}, "vibrations": "calculated", "desorption": {"log10_prefactor_per_second_at_250_C": 19.1, "log10_rate_constant_per_second": {"r²SCAN+rVV10": [3.1, 6.2, 8.3], "rev-vdW-DF2": [6.4, 10.5], "optB88-vdW": [6.1, 8.6, 10.2]}}}, "fastest_reaction_by_r²SCAN+rVV10_at_250_C": {"equation": "SiMe₃(NMe₂) → C₅H₁₄NSi* + H*, by C–H scission", "doubts": ["Some of these results are doubtful; see the notes after them."], "sort": "scission of one of its C–H bonds", "lengths_at_its_top_Å": {"C–H, parting": 1.39}, "bader_charge_of_the_gas's_atoms_at_its_end_e": -1.13, "barrier_eV": {"r²SCAN+rVV10": 0.32, "rev-vdW-DF2": 0.34, "optB88-vdW": 0.43, "spread": "0.11 eV (34%)"}, "vibrations": "calculated", "log10_prefactor_per_second_at_250_C": 12.1, "notes_on_the_results": {"doubts": ["Its reaction energy is that of a lower form of the product, to which no way was calculated."]}}, "log10_rate_of_the_fastest_reaction_per_site_per_second": {"r²SCAN+rVV10": [5.4, 5.3, 5.3], "rev-vdW-DF2": [5.4, 5.3, 4.8], "optB88-vdW": [5.4, 5.2, 4.4], "spread": [0.0, 0.1, 0.9]}, "other_reactions": [{"equation": "SiMe₃(NMe₂) → SiMe₃* + NMe₂*", "doubts": ["Some of these results are doubtful; see the notes after them."], "notes_on_the_results": {"doubts": ["No path was found.", "On its path the molecule comes near its periodic image, so the values include that contact."]}}]}, "H-terminated SiC": {"cell": "0.98 nm², 120 atoms before the gas, 1×1 k-points and 510 eV", "whole_molecule": {"held_by": "no bond or hydrogen bond, going by distances", "shortest_distances_Å": {"its N to the face's H": 2.72}, "bader_charge_of_the_bound_molecule_e": -0.01, "binding_energy_eV": {"r²SCAN+rVV10": -0.41, "rev-vdW-DF2": -0.41, "optB88-vdW": -0.58, "HSE06-D3(BJ)": -0.56, "ωB97M-V": -0.52, "spread": "0.17 eV (41%)"}, "vibrations": "calculated", "desorption": {"log10_rate_constant_per_second": {"r²SCAN+rVV10": [12.9, "at once", "at once"], "rev-vdW-DF2": ["at once", "at once"], "optB88-vdW": [10.9, 12.0, 12.7], "HSE06-D3(BJ)": [11.2, 12.2, 12.9], "ωB97M-V": [11.5, 12.5, "at once"]}}}, "fastest_reaction_by_r²SCAN+rVV10_at_250_C": {"equation": "Si–H* + SiMe₃(NMe₂) → Si–SiMe₃* + HNMe₂", "sort": "exchange of its NMe₂ with the face's Si–H", "lengths_at_its_top_Å": {"Si–H, parting": 3.04, "H–N, forming": 1.02, "Si–Si, forming": 3.15}, "barrier_eV": {"r²SCAN+rVV10": 2.74, "rev-vdW-DF2": 2.62, "optB88-vdW": 2.68, "HSE06-D3(BJ)": 2.71, "ωB97M-V": 2.89, "spread": "0.27 eV (10%)"}, "top_eV": {"r²SCAN+rVV10": 2.33, "rev-vdW-DF2": 2.2, "optB88-vdW": 2.1, "HSE06-D3(BJ)": 2.16, "ωB97M-V": 2.36, "spread": "0.26 eV (11%)"}, "reaction_energy_with_the_by_product_in_the_gas_eV": {"r²SCAN+rVV10": 0.83, "rev-vdW-DF2": 0.76, "optB88-vdW": 0.73, "HSE06-D3(BJ)": 0.52, "ωB97M-V": 0.78, "spread": "0.31 eV (37%)"}, "desorption_barrier_of_the_by_product_eV": {"r²SCAN+rVV10": 0.3, "rev-vdW-DF2": 0.29, "optB88-vdW": 0.4, "HSE06-D3(BJ)": 0.35, "ωB97M-V": 0.35, "spread": "0.11 eV (37%)"}, "vibrations": "calculated", "log10_prefactor_per_second_at_250_C": 9.9}, "log10_rate_of_the_fastest_reaction_per_site_per_second": {"r²SCAN+rVV10": [-32.1, -26.2, -22.3], "rev-vdW-DF2": [-30.5, -25.0, -21.2], "optB88-vdW": [-29.3, -24.0, -20.4], "HSE06-D3(BJ)": [-30.0, -24.5, -20.8], "ωB97M-V": [-32.4, -26.6, -22.5], "spread": [3.1, 2.6, 2.1]}, "other_reactions": [{"equation": "Si–H* + SiMe₃(NMe₂) → Si–NMe₂* + SiHMe₃", "r²SCAN+rVV10": {"top_eV": 2.97, "reaction_energy_with_the_by_product_in_the_gas_eV": 0.35}}]}}, "inhibitor_layers": {"W(110)": {"form": "a layer of SiC₅H₁₄N from SiMe₃(NMe₂), held by C–W and N–W bonds (SiMe₃(NMe₂) → SiC₅H₁₄N* + ½ H₂)", "molecules_in_the_cell": 3, "molecules_per_nm2": 2.0, "height_Å": 5.4, "bonds_to_the_face": {"Si–W": {"for_each_molecule": 0.3, "mean_Å": 3.18}, "C–W": {"for_each_molecule": 2.3, "mean_Å": 2.36}, "N–W": {"for_each_molecule": 1.0, "mean_Å": 2.4}}, "share_of_the_face_hidden_from_above": 0.84, "widest_opening_from_above_Å": 1.4, "widest_opening_with_one_missing_Å": 7.0, "energy_of_adding_the_first_eV": {"r²SCAN+rVV10": -1.63, "rev-vdW-DF2": -1.39, "optB88-vdW": -1.34, "spread": "0.29 eV (18%)"}, "loss_by_heat": {"equation": "C₅H₁₄NSi* → CH₂* + C₄H₁₂NSi*", "doubts": ["Only the scission of one of each molecule's Si–C bonds was searched. Its other bonds may part far sooner.", "Some of these results are doubtful; see the notes after them."], "vibrations": "calculated and estimated", "log10_rate_of_crossing_its_top_per_molecule_per_second": {"r²SCAN+rVV10": [10.7, 11.0, 11.3], "rev-vdW-DF2": [10.5, 10.9, 11.1], "optB88-vdW": [9.7, 10.2, 10.6], "spread": [1.0, 0.8, 0.7]}, "notes_on_the_results": {"doubts": ["By r²SCAN+rVV10 at 250 °C its product mostly falls back, so its rate of crossing is an upper limit on its decomposing by this path.", "In C₅H₁₄NSi* → CH₂* + C₄H₁₂NSi* nothing was followed to the gas. Its products lie where the path ended, which may be far above their lowest places. So the molecule may decompose nearly as fast as it crosses that top."]}}, "loss_by_H₂O": {"equation": "C₅H₁₄NSi* + H₂O → SiMe₃(NMe₂) + OH*", "doubts": ["Some of these results are doubtful; see the notes after them."], "reaction_energy_with_the_by_product_in_the_gas_eV": {"r²SCAN+rVV10": 0.43, "rev-vdW-DF2": 0.32, "optB88-vdW": 0.3, "spread": "0.13 eV (30%)"}, "the_same_with_the_product_settled_to_a_lower_form_which_the_rates_do_not_use_eV": {"r²SCAN+rVV10": 0.1, "rev-vdW-DF2": 0.02, "optB88-vdW": 0.02, "spread": "0.08 eV (80%)"}, "vibrations": "calculated", "log10_rate_per_molecule_per_second": {"r²SCAN+rVV10": [-1.4, -0.8, -0.4], "rev-vdW-DF2": [-1.6, -1.0, -0.5], "optB88-vdW": [-0.6, -0.1, 0.2], "spread": [1.0, 0.9, 0.7]}, "notes_on_the_results": {"doubts": ["The layer is crowded, in that its weakest molecule gains 0.3 eV less than a lone one in r²SCAN+rVV10. Any one molecule's loss can relieve that, so a fast loss may only thin the layer."]}}}, "H-terminated SiC": {"no_layer": "No layer was built, since by r²SCAN+rVV10 the whole molecule leaves within a second even at 100 °C, and no reaction that was found would leave a lasting product within an hour at 1 kPa and up to 400 °C."}}, "precursor_on_a_layer_with_one_molecule_missing": {"W(110)": {"note": "These take the layer as given, though r²SCAN+rVV10 doesn't show it to stay at 150 or 250 or 350 °C.", "cell": "1.48 nm², with 126 atoms in the slab and its layer, 2×2 k-points and a cutoff of 510 eV", "not_searched": ["No further reaction was searched, since in the learned potential the precursor reacts freely with the face itself."], "whole_molecule": {"held_by": "bonding of its Hf to the face's W and bonding of its N to the face's W", "shortest_distances_Å": {"its Hf to the face's W": 2.97}, "height_of_its_Hf_above_the_undisturbed_layer's_highest_heavy_atom_Å": -2.2, "bader_charge_of_the_bound_molecule_e": -0.47, "binding_energy_eV": {"r²SCAN+rVV10": -2.35, "rev-vdW-DF2": -1.78, "optB88-vdW": -1.86, "spread": "0.57 eV (24%)"}, "vibrations": "estimated", "desorption": {"log10_prefactor_per_second_at_250_C": 25.2, "log10_rate_constant_per_second": {"r²SCAN+rVV10": [-2.1, 3.1, 6.6], "rev-vdW-DF2": [4.7, 8.7, 11.3], "optB88-vdW": [3.8, 7.9, 10.7], "spread": [6.8, 5.6, 4.7]}}}, "fastest_reaction_by_r²SCAN+rVV10_at_250_C": {"equation": "Hf(NMe₂)₄ → C₈H₂₃HfN₄* + H*, by C–H scission", "doubts": ["Some of these results are doubtful; see the notes after them."], "sort": "scission of one of its C–H bonds", "lengths_at_its_top_Å": {"C–H, parting": 1.37}, "barrier_eV": {"r²SCAN+rVV10": 0.35, "rev-vdW-DF2": 0.31, "optB88-vdW": 0.34, "spread": "0.04 eV (11%)"}, "vibrations": "estimated", "log10_prefactor_per_second_at_250_C": 13.7, "notes_on_the_results": {"doubts": ["Its saddle wasn't followed down to the reactants and the products."]}}, "log10_rate_of_the_fastest_reaction_per_site_per_second": {"r²SCAN+rVV10": [4.1, 4.1, 4.0], "rev-vdW-DF2": [4.1, 4.1, 3.8], "optB88-vdW": [4.1, 4.1, 4.0], "spread": [0.0, 0.0, 0.2]}}}, "comparison": {"about": "These are calculated steps on ideal slabs, and no forecast of whether or where a film grows, even where the methods agree. A rule that we built on such steps called 22 of 50 published cases of selective deposition rightly (44%), where always saying “no selectivity” gets 25. What follows comes from the same states as the rates above. The precursor's uptake is how often an empty site gains it for at least a second. Where the bound molecule stays that long, every collision is assumed to count, less any that a calculated saddle before that state turns back. Otherwise it's the collisions times the chance of its likeliest reaction that leaves its central atom there. It has a range where a product can fall back or carry that atom off, or where the whole molecule, if it ignored its neighbours, would fill most sites but leaves within a second, as the further step that uses that state up takes a second or no time. Where r²SCAN+rVV10 has a by-product leave within that second, its calculated exit is the further step, and gives no range. By our own criterion the inhibitor stays where a lone molecule takes the layer's form within 100 s at 100 Pa, and then can't return to the gas within a second. A form that loses an H to a metal, or an acidic one to a bare metallic nitride's N or a metal's adsorbed O (whose hop to the metal is assumed), stays instead unless it's over 0.2 eV uphill in free energy, with that H adsorbed or gone as H₂ at 0.1 Pa, and always where we lack the H's energy. The layer is then taken to be complete, unless heat removes one of its molecules, or takes one over the top of a scission on a metal (other than a β hydrogen's), within a second, which may only thin it, and the precursor then has no rate. Nor has it where a form that wouldn't last crosses such a top, or loses one of two fragments other than H, sooner than it returns to the gas. Otherwise, where no form stays the surface is taken to be clean, though a few molecules may still break there, and where only another form does, whose layer wasn't calculated, the precursor has no rate. A layer is full by our own cut-off on what a further molecule gains, and a missing molecule's site is as it was before the inhibitor came. Further bonds, cross-links and reactions of a molecule's leftover ligands are left out, and only a few sorts of loss were searched. A form that has given off a by-product is assumed not to return, though on a hydroxylated oxide it might, by taking a neighbouring OH's proton.", "the_inhibitor's_fate": {"W(110)": {"note": "These leave out a possible way of decomposing, which wasn't searched.", "r²SCAN+rVV10": ["thins or decomposes", "thins or decomposes", "thins or decomposes"], "rev-vdW-DF2": ["thins or decomposes", "thins or decomposes", "thins or decomposes"], "optB88-vdW": ["thins or decomposes", "thins or decomposes", "thins or decomposes"]}, "H-terminated SiC": {"r²SCAN+rVV10": ["reacts too slowly to stay", "reacts too slowly to stay", "reacts too slowly to stay"], "rev-vdW-DF2": ["reacts too slowly to stay", "reacts too slowly to stay", "reacts too slowly to stay"], "optB88-vdW": ["reacts too slowly to stay", "reacts too slowly to stay", "reacts too slowly to stay"], "HSE06-D3(BJ)": ["reacts too slowly to stay", "reacts too slowly to stay", "reacts too slowly to stay"], "ωB97M-V": ["reacts too slowly to stay", "reacts too slowly to stay", "reacts too slowly to stay"]}}, "log10_of_the_precursor's_uptake_on_W(110)_over_that_on_H-terminated SiC": {"without the inhibitor": {"rev-vdW-DF2": [15.1, 14.0, 13.2], "optB88-vdW": [12.3, 11.8, 11.3]}}, "at_250_C": {"the inhibitor": "By r²SCAN+rVV10, on W(110) the inhibitor thins or decomposes, and on H-terminated SiC it reacts too slowly to stay. On W(110) heat breaks up a better-held molecule of the layer in very roughly 10^-11 s (C₅H₁₄NSi* → CH₂* + C₄H₁₂NSi*, -0.3 eV), though its fragments may rejoin. What that leaves can differ from the calculated gap. On W(110) H₂O removes a better-held molecule of the layer in about 10^1 s (C₅H₁₄NSi* + H₂O → SiMe₃(NMe₂) + OH*, +0.4 eV), which may only thin it, as it's crowded. What that leaves can differ from the calculated gap.", "without the inhibitor": "By r²SCAN+rVV10, on W(110) the precursor binds by 4.0 eV and stays, and is assumed to be taken up at every collision, which is an upper limit, as any barrier on its way in is left out. On H-terminated SiC the precursor is taken up by reacting (Si–H* + Hf(NMe₂)₄ → Si–Hf(NMe₂)₃* + HNMe₂), at very roughly 10^-9 s⁻¹. On H-terminated SiC the top is no saddle, so the rate is rough. Its calculated uptake is at least tenfold faster on W(110) by all 3 methods."}}, "run_times": {"about": "Measured hours of all the calculations that this pair draws on, most of which other records share. A card is a GPU.", "programs": ["dft", "dft", "PET-MAD-S 1.6.0", "simple-dftd3 1.7"], "r²SCAN+rVV10": {"core_hours": 1433.03}, "rev-vdW-DF2": {"core_hours": 107.33}, "optB88-vdW": {"core_hours": 108.21}, "HSE06-D3(BJ)": {"core_hours": 16.58, "card_hours": 0.01}, "ωB97M-V": {"core_hours": 42.68, "card_hours": 0.01}, "searches, and other runs": {"core_hours": 396.94, "card_hours": 0.23}}}